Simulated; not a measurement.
{"step": "Ge• + HF → Ge–F + H", "site": "a dangling bond on Ge, backed by three Ge", "place": "1.5 Å into the Ge from interface 2, Ge(001) under GeO₂", "stack": "GeO₂ on Ge(001)", "series": ["a molecule that passivates one dangling bond and frees an H atom (at H101, a dangling bond on Ge, backed by three Ge) in a stack of GeO₂ on Ge(001), by the molecule", "the step X• + HF → X–F + H (X is the site's own atom), at the dangling bonds in a stack of GeO₂ on Ge(001)"], "model": "The clean cell has 193 atoms and is 11.4 × 11.4 Å in the plane. It repeats 18 Å of Ge and 11 Å of amorphous GeO₂, with no vacuum. In the plane the Ge has r²SCAN's lattice constant (a = 5.677 Å). The film is one small, fully bonded network of about 3.6 g/cm³, which stands in for the glass. The channel's atoms with one, two and three bonds to O number 4, 4 and 0 at interface 1, and 1, 4 and 3 at interface 2. The cell is one of 48 networks that were annealed by switching bonds under a model of springs, with six H atoms on chosen sorts of site. The learned potential PET-MAD relaxed the lowest, and r²SCAN chose among eight for a low energy, a clean gap, a small field in the channel and a usual density. The cell was aged until 47 anneals and pushes with PET-MAD proposed nothing that r²SCAN put 0.01 eV lower. r²SCAN then relaxed its atoms and its period. A real interface has many local structures, and this is only one.", "method": "Plane-wave PAW DFT in our DFT code, with waves that fade out about a cutoff of 510 eV and end at 561, the one k-point (¼, ¼, ¼) and 0.01 eV of Gaussian smearing. A model of springs sketched routes for this step, with its possible partners and the sides from which they meet. A learned potential followed those, and proposed 3 routes. The meta-GGA r²SCAN took a single point at each one's top, and relaxed the ends of each, with all atoms free in a fixed lattice. It ran a climbing-image nudged elastic band of five inner images on 3 of them, and the one with about the lowest top is given, with a preference for the named bonds and for low ends. The screened hybrid HSE06 then relaxed that route's ends and band again. The values in the double range-separated hybrid HISS and the long-range corrected hybrid LC-ωPBE are single points on HSE06's structures. The values in r²SCAN+rVV10 and the GGA RPBE are single points on r²SCAN's structures. The periodic images of each stage's fitted dipole are removed by this study's own model of layered dielectrics. Every functional's start, top and end were solved with a search for lower electronic states. This is one step at one site of one model, and another mechanism can be lower. The energies have no vibrations, tunnelling or temperature.", "known_errors": "Against 10 measured activation energies of H₂'s reaction with dangling bonds and of the H's loss, with zero-point terms, HSE06 was 0.35 eV off on average (16% of their size). That missed our marks, but beat predicting no change between like cases. The others' mean misses were: HISS 0.36 eV (17%), r²SCAN 0.39 eV (18%). At the Si and Ge of a channel, its barriers counted from H₂ in the gas were on average 0.33 eV too low (21%), and its energies to free an H atom 0.48 eV too high (18%). Some of the measured barriers count from H₂ dissolved in the oxide, which could move that first error by 0.1 eV (6%) either way. Those are all in Si, SiGe, SiC or SiO₂, and no other material's, passivant's or step's energy was checked. In 162 cases drawn at random, a wider search from another seed found a top over 0.1 eV lower in r²SCAN for 11, by up to 1.05 eV (65% of its barrier). In 124 cases, VASP's r²SCAN barrier on the same structures differed by 0.01 eV on average (0.9%). A site alone was relaxed once from the clean stack's structure, with no search for lower forms. ", "notes": ["In HSE06 and r²SCAN the H that is given off ends bonded to Ge11, and not as a free atom."], "conventions": "The reaction energy is the end's less the start's. Each is this route's own local minimum, with the reactants or the products side by side, and their lowest form can lie well under it. Atoms keep their numbers in the clean stack, but for added ones and the site's own H, which follow those, and z runs across the layers. Each near atom is given in one periodic image, so a bond may cross the cell's edge. An IAO charge is an atom's charge in our DFT code's intrinsic atomic orbitals.", "bonds_in_HSE06": {"broken": ["Ge11–Ge19", "F194–H195"], "formed": ["Ge6–F194", "Ge11–H195"]}, "barrier_eV": {"HSE06": 1.63, "HISS": 1.8, "LC-ωPBE": 1.93, "r²SCAN": 1.56, "r²SCAN+rVV10": 1.58, "RPBE": 1.41}, "reverse_barrier_eV": {"HSE06": 0.47, "HISS": 0.62, "LC-ωPBE": 0.88, "r²SCAN": 0.48, "r²SCAN+rVV10": 0.47, "RPBE": 0.32}, "reaction_energy_eV": {"HSE06": 1.16, "HISS": 1.17, "LC-ωPBE": 1.05, "r²SCAN": 1.09, "r²SCAN+rVV10": 1.11, "RPBE": 1.1}, "eV over the neutral dangling bond alone and HF in the gas": {"start": {"HSE06": -0.09, "HISS": -0.15, "LC-ωPBE": -0.17, "r²SCAN": -0.33, "r²SCAN+rVV10": -0.5, "RPBE": 0.31}, "top": {"HSE06": 1.54, "HISS": 1.65, "LC-ωPBE": 1.76, "r²SCAN": 1.23, "r²SCAN+rVV10": 1.08, "RPBE": 1.72}, "end": {"HSE06": 1.07, "HISS": 1.03, "LC-ωPBE": 0.88, "r²SCAN": 0.76, "r²SCAN+rVV10": 0.61, "RPBE": 1.4}}, "eV over the neutral passivated site alone and a free H atom": {"start": {"HSE06": -1.49, "HISS": -1.43, "LC-ωPBE": -1.28, "r²SCAN": -1.62, "r²SCAN+rVV10": -1.7, "RPBE": -1.4}, "top": {"HSE06": 0.14, "HISS": 0.36, "LC-ωPBE": 0.65, "r²SCAN": -0.05, "r²SCAN+rVV10": -0.12, "RPBE": 0.01}, "end": {"HSE06": -0.33, "HISS": -0.26, "LC-ωPBE": -0.23, "r²SCAN": -0.53, "r²SCAN+rVV10": -0.59, "RPBE": -0.31}}, "reaction_energy_between_the_separated_parts_eV": {"HSE06": 1.4, "HISS": 1.29, "LC-ωPBE": 1.1, "r²SCAN": 1.29, "r²SCAN+rVV10": 1.2, "RPBE": 1.71}, "agreement_of_the_functionals": {"spread_of_the_barrier": "0.52 eV, or 32% of HSE06's barrier", "all_give_the_reaction_energy_one_sign": true}, "paths": {"HSE06": {"distance_along_it_angstrom": [0.0, 1.36, 2.72, 4.98, 6.68, 7.94, 9.5], "uncorrected_energy_eV": [0.0, 0.0, 0.0, 0.25, 0.91, 1.63, 1.16], "lengths_angstrom": {"Ge6–F194": [2.96, 3.04, 2.95, 2.65, 2.74, 1.93, 1.78], "Ge11–Ge19": [2.49, 2.49, 2.49, 2.47, 2.47, 2.54, 3.21], "Ge11–H195": [3.88, 4.17, 3.87, 3.02, 2.49, 1.86, 1.57], "F194–H195": [0.98, 0.96, 0.98, 0.99, 0.93, 1.17, 2.24]}}, "r²SCAN": {"distance_along_it_angstrom": [0.0, 1.32, 3.26, 5.2, 7.81, 9.0, 10.5], "uncorrected_energy_eV": [0.0, -0.01, 0.18, 0.09, 0.98, 1.56, 1.09], "lengths_angstrom": {"Ge6–F194": [2.99, 3.02, 2.72, 2.7, 2.72, 1.95, 1.78], "Ge11–Ge19": [2.49, 2.49, 2.5, 2.49, 2.47, 2.54, 3.13], "Ge11–H195": [3.93, 4.17, 4.0, 3.47, 2.41, 1.86, 1.57], "F194–H195": [0.99, 0.96, 0.99, 0.99, 0.94, 1.18, 2.24]}}}, "hydrogen's_vibrations_in_r²SCAN": {"moving_atoms_with_all_others_held": ["H195"], "harmonic_modes_per_cm": {"start": [862, 1011, 2658], "top": ["858i", 597, 716], "end": [610, 704, 1872]}, "zero_point_energy_to_add_eV": {"barrier": {"H": -0.2, "D": -0.141}, "reverse_barrier": {"H": -0.116, "D": -0.082}, "reaction_energy": {"H": -0.083, "D": -0.059}}}, "rates": {"about": "Estimates as (kT/h) exp(−barrier/kT), with any zero-point term above, and with no entropy or tunnelling. They are for atoms that already lie as at that end, so the supply of a reactant isn't in them. A barrier under 0.15 eV has none, nor has a path with no top between its ends, or an end that is held or that lies over a dip. The isotope ratio is from the harmonic partition functions of the modes above. An error of 0.1 eV is a factor of 18 at 125 °C, and of 6 at 400 °C.", "forward at 125 °C": {"log10_per_second": {"HSE06": -5.2, "HISS": -7.3, "LC-ωPBE": -9.0, "r²SCAN": -4.3, "r²SCAN+rVV10": -4.5, "RPBE": -2.4}, "spread_in_decades": 6.6, "rate_over_that_with_D_for_every_moving_H": 5.0}, "forward at 400 °C": {"log10_per_second": {"HSE06": 2.4, "HISS": 1.2, "LC-ωPBE": 0.2, "r²SCAN": 3.0, "r²SCAN+rVV10": 2.8, "RPBE": 4.1}, "spread_in_decades": 3.9, "rate_over_that_with_D_for_every_moving_H": 2.5}, "reverse at 125 °C": {"log10_per_second": {"HSE06": 8.4, "HISS": 6.5, "LC-ωPBE": 3.2, "r²SCAN": 8.3, "r²SCAN+rVV10": 8.4, "RPBE": 10.3}, "spread_in_decades": 7.1, "rate_over_that_with_D_for_every_moving_H": 2.7}, "reverse at 400 °C": {"log10_per_second": {"HSE06": 10.5, "HISS": 9.4, "LC-ωPBE": 7.4, "r²SCAN": 10.4, "r²SCAN+rVV10": 10.5, "RPBE": 11.6}, "spread_in_decades": 4.2, "rate_over_that_with_D_for_every_moving_H": 1.9}}, "electrons_in_HSE06": {"gap of Ge, eV": 0.67, "start": {"iao_charges": {"F194": -0.52, "H195": 0.43, "Ge6": -0.03}, "hirshfeld_spins": {"Ge6": 0.54}, "localised orbitals over the valence edge of Ge": [{"eV": -0.71, "spin": "up", "filling": 1.0, "largest_shares": {"Ge6": 0.24, "Ge9": 0.05, "Ge21": 0.04, "Ge22": 0.04}}, {"eV": 0.6, "spin": "down", "filling": 0.0, "largest_shares": {"Ge6": 0.35, "Ge9": 0.06}}]}, "top": {"iao_charges": {"F194": -0.42, "H195": 0.26, "Ge6": 0.3}, "hirshfeld_spins": {"Ge3": 0.11, "H195": 0.08, "Ge11": 0.08, "Ge24": 0.07}, "localised orbitals over the valence edge of Ge": [{"eV": 0.4, "spin": "up", "filling": 1.0, "largest_shares": {"H195": 0.1, "Ge3": 0.1, "Ge24": 0.08, "Ge4": 0.05}}]}, "end": {"iao_charges": {"F194": -0.53, "H195": -0.06, "Ge6": 0.44}, "hirshfeld_spins": {"Ge19": 0.39}, "localised orbitals over the valence edge of Ge": [{"eV": 0.3, "spin": "down", "filling": 0.0, "largest_shares": {"Ge19": 0.3}}]}}, "ends_in_HSE06": {"start": [{"atom": "F194", "bonds_angstrom": {"H195": 0.978}}, {"atom": "H195", "bonds_angstrom": {"F194": 0.978}}, {"atom": "Ge6", "bonds_angstrom": {"Ge16": 2.42, "Ge100": 2.424, "Ge9": 2.442}, "bond_angles_degrees": [106.7, 109.4, 117.5]}], "end": [{"atom": "F194", "bonds_angstrom": {"Ge6": 1.776}}, {"atom": "H195", "bonds_angstrom": {"Ge11": 1.566}}, {"atom": "Ge6", "bonds_angstrom": {"F194": 1.776, "Ge9": 2.418, "Ge100": 2.448, "Ge16": 2.455}, "bond_angles_degrees": [88.6, 107.3, 110.3, 111.6, 113.7, 123.9]}]}, "near_atoms_in_HSE06_angstrom": {"start": {"H195": [-2.13, 0.59, -1.93], "F194": [-1.99, -0.28, -2.35], "Ge11": [0.29, 1.77, 0.87], "Ge3": [2.11, 0.78, -0.49], "Ge6": [-1.06, -2.23, -0.32], "Ge24": [-1.06, 0.44, 2.48], "Ge16": [-2.5, -1.01, 1.2], "Ge8": [-1.48, 2.89, -0.45], "O174": [-2.66, 1.61, -1.0], "Ge12": [2.99, -1.0, 1.02], "Ge128": [1.36, 0.36, -2.93], "O168": [0.53, -1.18, -3.16], "Ge17": [1.6, -2.43, 2.44], "O178": [0.11, 1.5, -3.4], "Ge7": [-3.85, 0.49, -0.13], "Ge9": [0.26, -3.85, 0.94], "Ge19": [1.61, 3.26, 2.36], "O143": [-0.91, 3.67, -1.93], "Ge100": [-2.47, -3.07, -2.09], "Ge116": [-0.56, -1.9, -4.34], "O176": [-4.01, -2.3, -2.42], "O149": [-1.53, -3.14, -3.57], "O161": [3.25, -3.78, -0.96], "Ge111": [-4.86, -0.85, -1.9], "O191": [-2.99, 1.48, -4.44], "O153": [-1.68, -0.94, -5.28], "O160": [-2.97, -4.75, -1.77], "O173": [-5.2, 0.25, -3.21], "Ge113": [-4.63, 1.75, -3.88]}, "top, those over 0.1 Å from the start": {"H195": [0.0, 0.0, 0.0], "F194": [-0.09, -0.99, -0.62], "Ge11": [0.25, 1.68, 0.76], "Ge3": [2.25, 0.91, -0.6], "Ge6": [-1.27, -2.43, -0.11], "Ge16": [-2.6, -1.0, 1.33], "Ge12": [3.04, -0.93, 0.92], "Ge100": [-2.43, -3.01, -2.18], "O176": [-3.63, -1.85, -2.71], "O149": [-1.35, -3.2, -3.54], "O191": [-3.02, 1.36, -4.37], "O160": [-3.16, -4.58, -1.84], "O173": [-5.35, 0.4, -3.05]}, "end, those over 0.1 Å from the start": {"H195": [-0.74, 0.3, -0.47], "F194": [0.44, -1.6, -0.67], "Ge11": [-0.02, 1.38, 0.41], "Ge3": [2.19, 0.83, -0.55], "Ge6": [-1.06, -2.42, -0.19], "Ge8": [-1.62, 2.93, -0.58], "O174": [-2.93, 1.79, -1.04], "O168": [0.43, -1.07, -3.26], "O178": [0.08, 1.56, -3.31], "Ge9": [0.27, -3.99, 1.07], "O143": [-1.08, 3.78, -2.03], "Ge100": [-2.37, -3.01, -2.17], "Ge116": [-0.54, -1.91, -4.44], "O176": [-3.6, -1.86, -2.66], "O149": [-1.37, -3.21, -3.59], "O191": [-3.05, 1.38, -4.39], "O153": [-1.75, -1.01, -5.31], "O160": [-3.14, -4.56, -1.81], "O173": [-5.35, 0.36, -3.07]}}, "other_routes_in_r²SCAN": ["Its top lies 0.59 eV under the given one's, and in it Ge12–F194 also forms and Ge6–F194 doesn't change as named.", "Its top lies 0.05 eV under the given one's."], "run_times": ["r²SCAN relaxation in our DFT code (193 atoms): 119 s on 16 vCPUs (AMD EPYC).", "r²SCAN single point with a search for lower states in our DFT code, 6 runs (192 to 194 atoms): 159 to 722 s each on 16 vCPUs (AMD EPYC, Intel Xeon).", "sketches of the reaction's routes from a model of springs: 4 s on 2 vCPUs (AMD EPYC).", "searches for saddles and their ends with a learned potential, and not DFT (194 atoms): 58 s on one shared H100.", "r²SCAN single point in our DFT code, 3 runs (194 atoms): 110 to 283 s each on 16 vCPUs (Intel Xeon).", "r²SCAN relaxation of a reaction's end in our DFT code, 8 runs (192 to 194 atoms): 184 to 932 s each on 16 vCPUs (AMD EPYC, Intel Xeon).", "r²SCAN elastic band in our DFT code, 3 runs (194 atoms): 2,143 to 4,154 s each on 32 vCPUs (AMD EPYC, AMD EPYC 9755, Intel Xeon).", "HSE06 relaxation in our DFT code (193 atoms): 317 s on 32 vCPUs (AMD EPYC).", "HSE06 single point with a search for lower states in our DFT code (193 atoms): 48 s on one H200.", "HSE06 relaxation of a reaction's end in our DFT code, 2 runs (194 atoms): 426 to 503 s each on 32 vCPUs (AMD EPYC).", "HSE06 elastic band in our DFT code (194 atoms): 341 s on one H100.", "HSE06 single point with a search for lower states in our DFT code, 4 runs (193 to 194 atoms): 43 to 126 s each on one H100.", "HSE06 relaxation of a reaction's end in our DFT code, 2 runs (192 to 193 atoms): 17 to 30 s each on one H100.", "HSE06 single point with a search for lower states in our DFT code (192 atoms): 880 s on 32 vCPUs (AMD EPYC).", "HISS single point with a search for lower states in our DFT code, 4 runs (193 to 194 atoms): 58 to 146 s each on one H100.", "HISS single point with a search for lower states in our DFT code (193 atoms): 60 s on one H200.", "HISS single point with a search for lower states in our DFT code (192 atoms): 2,407 s on 32 vCPUs (Intel Xeon).", "RPBE single point with a search for lower states in our DFT code, 6 runs (192 to 194 atoms): 150 to 390 s each on 16 vCPUs (AMD EPYC, Intel Xeon).", "r²SCAN+rVV10 single point with a search for lower states in our DFT code, 6 runs (192 to 194 atoms): 270 to 517 s each on 16 vCPUs (AMD EPYC, Intel Xeon).", "LC-ωPBE single point with a search for lower states in our DFT code, 4 runs (193 to 194 atoms): 87 to 298 s each on one H100.", "LC-ωPBE single point with a search for lower states in our DFT code (193 atoms): 115 s on one H200.", "LC-ωPBE single point with a search for lower states in our DFT code (192 atoms): 3,366 s on 32 vCPUs (AMD EPYC).", "r²SCAN displacements of hydrogen in our DFT code, 3 runs (194 atoms): 549 to 1,178 s each on 16 vCPUs (AMD EPYC, Intel Xeon)."]}